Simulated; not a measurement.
{"formula": "HfS2", "space_group": "R-3m", "property": "orbital make-up of the electronic states", "method": {"name": "r²SCAN+rVV10, with Löwdin's projections of the states", "program": "our DFT code", "known_error": "In our tests on 61 crystals, our DFT code and VASP agreed within 0.05 eV on a centre and 1 point on a share nine times in ten, but another choice of orbitals often changes a share by 10 to 60% of itself, and typically moves a centre by 0.1 eV, or by 0.3 for an early metal's d and 0.7 for a metal's p."}, "notes": ["Our DFT code projects the states on free atoms' orbitals, made orthogonal by Löwdin's method, and our own script averages over energy, so counts and shares are approximate.", "A shell's centre is the mean energy of the middle 80% of its filled states, over all its element's atoms, and its marks are the means around their 10% and 90% points. Its count includes its share of the bonds, so a formally empty shell has one too.", "Energies are from the valence-band top, and states are counted down to −17 eV. A shell may have gaps between its marks, so its centre is a mean and needn't be a level. Weight in a distant band can pull a mark far out, and the centre too.", "The shares of the highest filled and the lowest empty state are means over any states that are degenerate with them. Those within 0.3 eV can differ, since a flatter band nearby can outweigh that state.", "The rest of the states lies in shells that aren't named, such as most elements' outer s, or in no orbital, as between the atoms. Most metals' empty p shells aren't projected on, so their neighbours' counts and shares take in part of that weight.", "These states are calculated without spin–orbit coupling, which would split Hf 5d.", "The remaining notes are on the crystal's structure and ground state.", "The gap in r²SCAN+rVV10 is typically 20 to 30% too narrow, by our tests."], "caution": "The crystal's structure or ground state is in some doubt; see the notes after the results.", "values": {"filled_shells": {"Hf 5d": {"electrons_per_atom": 2.6, "centre_eV": null, "lower_mark_eV": null, "upper_mark_eV": -1.7}, "S 3p": {"electrons_per_atom": 4.6, "centre_eV": -2.41, "lower_mark_eV": -4.1, "upper_mark_eV": -0.8}}, "shares_within_0.3_eV_of_the_valence_band_top_percent": {"S 3p": 96, "Hf 5d": 2, "the rest": 2}, "shares_within_0.3_eV_of_the_conduction_band_bottom_percent": {"Hf 5d": 72, "S 3p": 19, "the rest": 9}, "shares_of_the_highest_filled_state_percent": {"S 3p": 98, "the rest": 2}, "shares_of_the_lowest_empty_state_percent": {"Hf 5d": 74, "S 3p": 18, "the rest": 8}}, "structure": {"cell": {"a": 3.633, "c": 18.021}, "sites": [["Hf", "3a", 0, 0, 0], ["S", "6c", 0, 0, 0.2536]], "relaxed_in": "r²SCAN+rVV10", "starting_structure": "a calculated one from the Alexandria database"}, "ground_state": {"method": "r²SCAN+rVV10", "program": "our DFT code", "energy_above_hull_meV_per_atom": 7, "magnetic_order": "none"}, "notes_on_the_results": {"notes": ["Part of Hf 5d lies far down, among the s bands, which pull its lower mark down to −11.7 eV, and can pull its centre too, which comes out at −3.85 eV, so neither is given as a value.", "The remaining notes are on the crystal's structure and ground state.", "The crystal lies 7 meV per atom above another structure of this formula, in space group P-3m1."]}, "run_times": {"this_property": ["Our DFT code, r²SCAN+rVV10 single point with density of states (3 atoms, 8×8×8 k-mesh, 18×18×18 k-mesh for the density of states): 21 s on 4 vCPUs (AMD EPYC)."]}}